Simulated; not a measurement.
{"formula": "K4Br3Cl", "space_group": "Pm-3m", "property": "band gap", "method": {"name": "HSE06, without phonons or spin–orbit coupling, but for the values that name the coupling", "program": "dft"}, "notes": ["The change that spin–orbit coupling makes to the gap is from HSE06 made self-consistent with it."], "structure": {"cell": {"a": 6.472}, "sites": [["K", "1a", 0, 0, 0], ["K", "3c", 0, 0.5, 0.5], ["Br", "3d", 0.5, 0, 0], ["Cl", "1b", 0.5, 0.5, 0.5]], "relaxed_in": "r²SCAN+rVV10", "starting_structure": "a calculated one from the Open Quantum Materials Database"}, "values": {"band_gap_eV": 5.85, "gap_type": "direct", "valence_top_at": "Γ", "conduction_bottom_at": "Γ", "least_direct_gap_eV": 5.85, "band_gap_with_spin_orbit_eV": 5.69, "least_direct_gap_with_spin_orbit_eV": 5.69}, "ground_state": {"method": "r²SCAN+rVV10", "program": "dft", "energy_above_hull_meV_per_atom": 7, "band_gap_eV": 5.2, "magnetic_order": "none"}, "notes_on_the_results": {"notes": ["The remaining notes are on the crystal's structure and ground state.", "The crystal's relaxation began in space group Pm with 8 atoms in the primitive cell, and ended within 0.03 Å of the higher symmetry of space group Pm-3m."], "on_the_method": {"known_error": "In our tests on ten ionic halides to which it gave 4 to 6 eV, HSE06 was 1.1 to 2.6 eV narrower than the measured band gap."}}, "run_times": {"this_property": ["HSE06 single point with band energies (8 atoms, 3×3×3 k-mesh, bands at 7 k-points): 18 s on 16 vCPUs (Intel Xeon).", "r²SCAN+SOC single point with band energies (8 atoms, 3×3×3 k-mesh, with a search for the band edges over many further k-points): 15 s on 16 vCPUs (Intel Xeon).", "HSE06+SOC single point (8 atoms, 3×3×3 k-mesh): 55 s on 16 vCPUs (Intel Xeon).", "r²SCAN single point, 2 runs (8 atoms): 9 s (36 k-points) and 19 s (128 k-points) on 4 vCPUs (Intel Xeon).", "r²SCAN single point with band energies, 2 runs (8 atoms, 36 k-points): 12 s (bands at 5 k-points) and 26 s (bands at 96 k-points) on 4 vCPUs (Intel Xeon).", "Together these used 28 vCPU-minutes."]}}